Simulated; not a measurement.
{"formula": "RbK2Pb2F7", "space_group": "C2/m", "property": "band gap", "method": {"name": "HSE06, without phonons or spin–orbit coupling, but for the values that name the coupling", "program": "dft", "known_error": "In our tests on ten halides of Tl or Pb, HSE06 without spin–orbit coupling missed the measured gap by 0.3 eV on average, either way."}, "notes": ["The change that spin–orbit coupling makes to the gap is from HSE06 made self-consistent with it.", "In our tests on five halides of Tl or Pb, HSE06's gap with the coupling was 0.4 to 1.0 eV narrower than the measured one.", "Coordinates of k are in the reciprocal axes of the conventional cell."], "values": {"band_gap_eV": 5.01, "gap_type": "indirect", "valence_top_at": "zone-boundary point k = (0, 1, 0)", "conduction_bottom_at": "Γ", "least_direct_gap_eV": 5.7, "least_direct_gap_at": "zone-boundary point k = (0.5, 0.5, 0)", "band_gap_with_spin_orbit_eV": 4.71, "least_direct_gap_with_spin_orbit_eV": 4.83}, "structure": {"cell": {"a": 5.799, "b": 7.34, "c": 12.19, "beta": 103.31}, "sites": [["Rb", "2a", 0, 0, 0], ["K", "4i", 0.1766, 0, 0.3805], ["Pb", "4i", 0.4101, 0, 0.7932], ["F", "2b", 0, 0.5, 0], ["F", "4i", 0.2793, 0, 0.5943], ["F", "8j", 0.0911, 0.1843, 0.7947]], "relaxed_in": "r²SCAN", "starting_structure": "a calculated one from the Alexandria database"}, "ground_state": {"method": "r²SCAN", "program": "dft", "energy_above_hull_meV_per_atom": 67, "band_gap_eV": 4.33, "band_gap_with_spin_orbit_eV": 3.99, "magnetic_order": "none"}, "run_times": {"this_property": ["HSE06 single point with band energies, 2 runs (12 atoms): 8 s (30 k-points, bands at 7 k-points) and 14 s (18 k-points, bands at 3 k-points) on 16 vCPUs.", "HSE06+SOC single point with band energies (12 atoms, 18 k-points, bands at 3 k-points): 34 s on 16 vCPUs (AMD EPYC).", "Together these used 15 vCPU-minutes."]}}